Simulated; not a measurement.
{"formula": "Sr2Ir2Si2B", "space_group": "C2/m", "property": "Mössbauer parameters", "of": {"nucleus": "193Ir"}, "method": {"name": "r²SCAN", "program": "dft", "known_error": "These runs use's own PAW data, which differ from the ground state's."}, "notes": ["Spin–orbit coupling is left out, which can move the gradients at and beside Ir. In our tests it moved some heavy elements' by next to nothing, and Bi's in Bi₂Se₃ by over half."], "structure": {"cell": {"a": 11.517, "b": 4.211, "c": 7.414, "beta": 127.37}, "sites": [["Sr", "4i", 0.4374, 0, 0.6846], ["Ir", "4i", 0.1958, 0, 0.0825], ["Si", "4i", 0.1896, 0, 0.7552], ["B", "2a", 0, 0, 0]], "relaxed_in": "r²SCAN", "starting_structure": "a calculated one from the Alexandria database"}, "values": {"sites": {"Ir": {"isomer_shift_mm_per_s": 1.13, "quadrupole_splitting_mm_per_s": 1.0, "Vzz_1e21_V_per_m2": 6.43, "asymmetry": 0.19, "Vzz_axis": "at 90° to its shortest bond (to B)"}}}, "ground_state": {"method": "r²SCAN", "program": "dft", "energy_above_hull_meV_per_atom": 0, "magnetic_order": "none"}, "notes_on_the_results": {"notes": ["The parameters are for atoms at rest. Velocities are for the γ ray of 73 keV. The splitting has the sign of eQVzz, for the ground level's tabulated quadrupole moment Q of +751 mb (Stone, IAEA, INDC(NDS)-0833, 2021).", "By Löwdin's projections in the DFT code, Ir's d orbitals hold 7.97 electrons, and dxy + dx²−y² − (dxz + dyz)/2 − dz² is −0.06, with z along the axis of Vzz. These counts move charge from anions to cations, so they compare only between sites with like neighbours, and to about 0.03 electron. A positive imbalance makes Vzz more positive, but uneven p orbitals, which aren't counted, often outweigh it.", "The isomer shift is against Ir metal, from the density at the nucleus by a straight line that is fitted to the measured shifts of 7 sites. So few sites make the known error itself unsure, and five of them are complex ions, which we calculated in salts of our own choice."]}, "run_times": {"this_property": ["r²SCAN single point with electric field gradients (7 atoms, 2,880 k-points): 91 s on 4 vCPUs (Intel Xeon).", "r²SCAN single point with electric field gradients on a coarser k-mesh as a check (7 atoms, 1,350 k-points): 37 s on 4 vCPUs (Intel Xeon).", "r²SCAN single point (7 atoms, 672 k-points): 8 s on 16 vCPUs (AMD EPYC).", "Together these used 11 vCPU-minutes."]}}